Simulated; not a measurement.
{"material": "amorphous La₅₃Si₂₆Al₂₁ oxide", "family": "amorphous high-κ oxides", "design": {"base": "La", "second": "Si", "second_percent": 26, "third": "Al", "third_percent": 21, "fourth": null, "fourth_percent": 0, "nitrogen": 0}, "nominal_atomic_percent": {"Al": 7.98, "La": 20.15, "O": 61.98, "Si": 9.89}, "method": "One cell of this glass, which learned potentials quenched from the melt and DFT then relaxed. One cell's values scatter about the glass's. Springs kept the hot anions from pairing. So fast a quench leaves more disorder than a real glass has, and the composition may really crystallise or unmix. VASP then calculated the cells in r²SCAN+rVV10 at one k-point, without spin. A learned potential proposes how the ions follow a strain or a field, and directions in which it slides are pinned. That can leave one cell's modulus a fifth too high. The moduli are Voigt's averages, an upper bound. Neighbours are counted within 1.32 times the cation's usual distance to its three nearest anions, and their means are over the cations. The mean bond length averages each kind of bond's median. The formation energy is from the elements' crystals and molecules, with no correction. The electrons' responses are plain r²SCAN's. The spectrum is of independent electrons on a finer mesh, with the empty bands raised by HSE06's shift. Tauc's line is fitted where α is 30,000 to 200,000 per cm, and no gap is given where it ends well below the cells' lowest transitions. The index is at 633 nm, from ε∞ in a finite field, with that spectrum's dispersion.", "check_against_measurements": {"summary": "Against measurements on dense films and bulk glasses of oxides and oxynitrides, this method's mean error, and its root-mean-square error in a change, were: density 1% low and 5% (45 cases); Young's modulus 18% low and 21% (29 cases); index 1% high and 3% (34 cases); dielectric constant κ 3% low and 37% (76 cases); Tauc gap 13% low and 23% (31 cases, and 1 with no value). Over amorphous materials of all sorts, they were 1% high and 2% for 50 bond lengths, and 1% high and 13% for 53 coordination numbers. No formation energy or thermal conductivity was compared.", "properties": {"density": {"bar": "met", "least_change_taken_as_resolved": "12%"}, "Young's modulus": {"bar": "missed, with an error in a change of 21% (23% among films), against a bar of 11% and 64% for predicting no change", "least_change_taken_as_resolved": "26%"}, "refractive index": {"bar": "missed, with an error in a change of 4.1% among films, against a bar of 3.5% and 19% for predicting no change", "least_change_taken_as_resolved": "7%"}, "dielectric constant κ": {"bar": "missed, with an error in a change of 37% (45% among films), against a bar of 15% and 90% for predicting no change", "least_change_taken_as_resolved": "57%"}, "Tauc gap": {"bar": "missed, with an error in a change of 23%, against a bar of 9% and 39% for predicting no change", "least_change_taken_as_resolved": "26%"}, "mean bond length": {"bar": "missed, with an error in a change of 2.7% among films, against a bar of 2% and 22% for predicting no change", "least_change_taken_as_resolved": "4%"}, "mean coordination number": {"bar": "missed, with an error in a change of 13% (15% among films), against a bar of 10% and 69% for predicting no change", "least_change_taken_as_resolved": "17%"}}}, "atoms_in_the_cell": {"Al": 8, "La": 20, "O": 60, "Si": 9}, "density_g_per_cm3": 4.958, "youngs_modulus_gpa": 78.774, "mean_coordination": 5.784, "mean_bond_length_angstrom": 2.265, "formation_energy_ev_per_atom": -3.496, "bulk_modulus_gpa": 78.834, "shear_modulus_gpa": 29.537, "failures": [], "structure_from_the_learned_potential": {"cubic_cell_side_angstrom": 11.265, "positions_angstrom": {"Al": [[4.018, 0.786, 8.594], [3.981, 5.877, 9.369], [10.607, 7.442, 1.233], [6.424, 2.308, 7.864], [7.524, 10.703, 9.657], [11.094, 4.535, 0.412], [6.018, 1.923, 10.881], [3.887, 3.599, 7.502]], "La": [[4.576, 7.091, 1.817], [2.396, 2.884, 10.807], [2.622, 10.61, 5.014], [6.882, 4.999, 11.15], [1.177, 2.439, 6.408], [6.58, 10.589, 6.183], [9.655, 3.358, 9.117], [5.383, 4.576, 4.739], [1.283, 5.426, 3.272], [8.896, 2.623, 4.71], [8.109, 10.225, 2.502], [8.28, 6.53, 3.535], [5.077, 8.564, 9.514], [3.791, 11.025, 0.764], [7.836, 6.791, 7.69], [0.247, 6.954, 9.197], [10.442, 8.721, 5.742], [10.807, 10.698, 10.917], [0.579, 1.371, 2.316], [3.009, 6.895, 6.573]], "O": [[2.272, 7.474, 2.579], [10.121, 11.033, 1.923], [8.723, 7.876, 1.418], [10.598, 6.512, 2.777], [5.547, 3.485, 6.934], [3.113, 2.022, 7.725], [3.127, 2.027, 1.842], [0.846, 9.537, 9.213], [4.267, 6.736, 4.475], [4.47, 8.914, 0.347], [6.526, 5.773, 2.041], [11.0, 4.835, 7.524], [9.952, 1.784, 11.191], [8.926, 0.325, 8.959], [1.321, 0.056, 7.122], [5.998, 8.456, 3.424], [9.442, 6.17, 5.724], [6.623, 6.829, 5.456], [5.325, 2.541, 3.268], [7.343, 7.441, 10.333], [9.864, 7.843, 7.817], [1.464, 0.723, 0.131], [4.162, 1.432, 10.217], [6.286, 0.2, 10.573], [8.34, 5.134, 9.083], [9.334, 4.195, 0.498], [5.551, 0.772, 7.759], [3.33, 10.413, 8.614], [7.443, 2.41, 0.733], [0.874, 9.129, 4.137], [9.119, 10.823, 6.352], [10.062, 8.1, 10.695], [5.673, 0.135, 2.188], [4.87, 8.866, 5.88], [0.384, 3.969, 10.101], [4.772, 6.184, 10.875], [7.603, 4.259, 4.47], [0.404, 8.859, 1.41], [5.042, 3.217, 0.619], [3.775, 4.533, 2.658], [0.785, 6.42, 5.616], [4.791, 0.373, 4.756], [0.841, 3.733, 1.588], [8.713, 8.861, 4.255], [11.02, 4.082, 4.987], [10.321, 1.853, 7.238], [8.272, 9.856, 11.041], [2.436, 10.215, 2.542], [2.61, 6.907, 8.974], [7.864, 1.752, 7.0], [5.089, 6.588, 8.145], [6.669, 2.84, 9.495], [0.208, 6.212, 0.303], [7.253, 0.81, 4.155], [3.08, 4.399, 6.168], [9.528, 2.457, 2.504], [3.596, 4.228, 9.098], [6.923, 9.598, 8.405], [1.916, 8.919, 6.855], [1.397, 1.261, 4.514]], "Si": [[1.788, 10.06, 8.03], [10.834, 5.385, 6.008], [9.02, 2.597, 0.971], [1.465, 8.893, 2.638], [8.497, 8.243, 11.09], [9.153, 0.75, 7.404], [5.485, 7.803, 4.803], [5.722, 0.949, 3.561], [4.295, 3.113, 2.073]]}}, "structure_relaxed_by_dft": {"cubic_cell_side_angstrom": 11.211, "positions_angstrom": {"Al": [[4.131, 0.738, 8.49], [3.928, 5.787, 9.316], [10.525, 7.463, 1.304], [6.501, 2.287, 7.793], [7.448, 10.592, 9.538], [11.018, 4.507, 0.455], [6.003, 1.848, 10.8], [3.95, 3.55, 7.426]], "La": [[4.502, 7.038, 1.79], [2.336, 2.838, 10.716], [2.643, 10.579, 5.033], [6.813, 4.944, 11.11], [1.228, 2.46, 6.393], [6.706, 10.399, 6.019], [9.569, 3.365, 9.094], [5.327, 4.56, 4.687], [1.219, 5.451, 3.192], [8.86, 2.661, 4.656], [8.012, 10.249, 2.431], [8.145, 6.579, 3.557], [5.018, 8.482, 9.432], [3.76, 10.96, 0.687], [7.785, 6.819, 7.664], [0.225, 6.815, 9.199], [10.389, 8.683, 5.699], [10.722, 10.651, 10.809], [0.619, 1.32, 2.315], [2.956, 6.836, 6.541]], "O": [[2.232, 7.511, 2.597], [10.0, 10.991, 1.857], [8.626, 7.918, 1.485], [10.482, 6.68, 2.927], [5.613, 3.469, 6.872], [3.249, 1.941, 7.55], [3.094, 1.995, 1.784], [0.882, 9.504, 9.215], [4.169, 6.681, 4.429], [4.391, 8.836, 0.307], [6.471, 5.749, 2.041], [10.937, 4.798, 7.473], [9.996, 1.822, 11.102], [8.849, 0.293, 8.93], [1.4, 0.071, 7.098], [5.895, 8.4, 3.373], [9.355, 6.171, 5.713], [6.511, 6.804, 5.442], [5.243, 2.528, 3.27], [7.221, 7.388, 10.367], [9.886, 7.799, 7.797], [1.456, 0.709, 0.069], [4.162, 1.451, 10.103], [6.173, 0.093, 10.46], [8.303, 5.186, 9.065], [9.251, 4.167, 0.53], [5.71, 0.708, 7.7], [3.384, 10.331, 8.571], [7.443, 2.228, 0.719], [0.832, 9.202, 4.118], [9.193, 10.857, 6.321], [9.961, 7.923, 10.704], [5.633, 0.159, 2.143], [4.773, 8.833, 5.841], [0.365, 4.112, 10.047], [4.69, 6.066, 10.838], [7.557, 4.286, 4.402], [0.376, 8.889, 1.389], [5.06, 3.156, 0.61], [3.715, 4.517, 2.586], [0.768, 6.414, 5.586], [4.807, 0.315, 4.74], [0.826, 3.658, 1.588], [8.416, 9.0, 4.455], [10.949, 4.083, 4.931], [10.483, 1.79, 7.469], [8.229, 9.797, 10.94], [2.411, 10.253, 2.519], [2.56, 6.827, 8.929], [8.041, 1.919, 7.014], [5.046, 6.496, 8.109], [6.706, 2.796, 9.45], [0.259, 6.167, 0.556], [7.23, 0.836, 4.114], [3.112, 4.375, 6.125], [9.516, 2.404, 2.492], [3.547, 4.141, 9.014], [6.943, 9.411, 8.297], [1.881, 8.859, 6.835], [1.399, 1.289, 4.504]], "Si": [[1.815, 10.007, 8.013], [10.756, 5.377, 5.967], [9.0, 2.536, 0.96], [1.433, 8.933, 2.624], [8.404, 8.186, 11.08], [9.223, 0.788, 7.425], [5.368, 7.766, 4.761], [5.684, 0.947, 3.539], [4.255, 3.087, 2.033]]}}, "run_times": ["melt and quench on the learned potential PET-MAD-S 1.6 (with VASP's single points, to correct its pressure), 6 runs (97 to 100 atoms): 5,161 to 6,052 s each on 4 vCPUs (AMD EPYC).", "r²SCAN+rVV10 relaxation in VASP, 6 runs (97 to 100 atoms): 494 to 1,225 s each on 16 vCPUs (AMD EPYC).", "r²SCAN response to a field in VASP, 4 runs (100 atoms): 1,219 to 2,667 s each on 16 vCPUs (AMD EPYC, Intel Xeon).", "r²SCAN+rVV10 force constants in VASP, 4 runs (100 atoms): 1,129 to 1,987 s each on 16 vCPUs (AMD EPYC).", "r²SCAN+rVV10 elastic constants in VASP, 6 runs (97 to 100 atoms): 1,597 to 2,985 s each on 16 vCPUs (AMD EPYC, Intel Xeon).", "HSE06 levels in VASP, 4 runs (100 atoms): 262 to 398 s each on 16 vCPUs (AMD EPYC, Intel Xeon).", "r²SCAN optical spectrum in VASP, 4 runs (100 atoms): 812 to 1,542 s each on 16 vCPUs (AMD EPYC, Intel Xeon).", "r²SCAN response to a field in VASP (again, by damped steps, as the Born charges had missed their sum rule), 2 runs (100 atoms): 1,663 to 4,048 s each on 16 vCPUs (AMD EPYC, Intel Xeon)."]}